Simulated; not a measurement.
{"formula": "Ag2SnTeSe2", "space_group": "Cmc2_1", "property": "phonon spectrum", "method": {"name": "harmonic phonons by finite displacements in r²SCAN+rVV10", "program": "The DFT code for the forces and phonopy 4.13 for the interpolation, with our own scripts for the force constants and sums", "known_error": "In our tests of r²SCAN on insulators without moments, the highest optical frequency at Γ, without any longitudinal shift, was typically 1.3% from the measured one (91 crystals) and the entropy at 298 K 1.2% (62), with nine in ten within about 6 and 4%, but one soft polar mode was 30% too low."}, "notes": ["The force constants are from frozen waves at 6 distinct wavevectors, on a superlattice that is at least 14 Å across. The softest waves were calculated again with more k-points.", "The band gap in r²SCAN+rVV10 is too small for Born charges, so the LO–TO splitting is left out near Γ, and the top of each band of modes may be too low. So may the highest frequency, and any gap between the bands may be too wide or not be real.", "The sums over the modes are given whether or not the crystal survives to each temperature, and leave out anharmonicity and thermal expansion.", "An instability between the calculated wavevectors could be missed, as could a weak one to a uniform strain.", "The Debye temperature is that of a Debye spectrum with the same mean frequency, and can lie far from the usual one, which rests on the sound waves.", "The dispersion's lines are in the reciprocal axes of the conventional cell, and run from Γ up to the wave that doubles the primitive cell. A point with * is interpolated, which is least sure for the lowest branches, and can make a real mode imaginary. Without the LO–TO splitting, its longitudinal modes may be too low at ζ = 0, and any interpolated point is less sure.", "Wavevectors q are in the reciprocal axes of the conventional cell.", "The values leave out spin–orbit coupling.", "The remaining notes are on the crystal's structure and ground state.", "The ground state's two gaps alone don't show whether spin–orbit coupling has inverted the bands.", "r²SCAN+rVV10 puts Cu's and Ag's filled d levels too high, so such a compound's gap is typically 0.6 to 1.1 eV too narrow, and can close."], "caution": "Some of these results are doubtful; see the notes after them.", "structure": {"cell": {"a": 12.781, "b": 7.557, "c": 7.246}, "sites": [["Ag", "8b", 0.1724, 0.1549, 0], ["Sn", "4a", 0, 0.3161, 0.4534], ["Te", "4a", 0, 0.3271, 0.8446], ["Se", "8b", 0.1682, 0.1672, 0.3611]], "relaxed_in": "r²SCAN+rVV10", "starting_structure": "a calculated one from the Alexandria database"}, "values": {"has_imaginary_modes": null, "highest_frequency_cm-1": 254, "optical_frequencies_at_gamma_cm-1": [17, 21, 24, 26, 38, 42, 43, 49, 54, 56, 92, 95, 95, 100, 103, 113, 121, 138, 142, 146, 147, 150, 150, 161, 163, 164, 165, 167, 173, 214, 223, 244, 245], "frequencies_at_zone_boundary_cm-1": {"q = (0, 0, 1/2)": [4, 4, 20, 20, 20, 20, 38, 38, 45, 45, 49, 49, 75, 75, 97, 97, 101, 101, 117, 117, 147, 147, 149, 149, 155, 155, 158, 158, 161, 161, 174, 174, 220, 220, 245, 245], "q = (1/2, 1/2, 1/2)": [15, 15, 21, 21, 30, 30, 41, 41, 44, 44, 47, 47, 86, 86, 91, 91, 101, 101, 117, 117, 146, 146, 148, 148, 153, 153, 158, 158, 162, 162, 173, 173, 221, 221, 247, 247], "q = (1/2, 1/2, 0)": [16, 17, 22, 26, 27, 31, 35, 37, 41, 42, 54, 55, 68, 72, 92, 99, 102, 104, 117, 117, 139, 146, 147, 149, 152, 152, 158, 158, 162, 165, 169, 175, 219, 223, 245, 250], "q = (1, 0, 0)": [18, 20, 20, 28, 29, 30, 30, 32, 34, 50, 53, 56, 71, 75, 88, 101, 102, 102, 113, 117, 140, 146, 148, 149, 150, 153, 157, 159, 161, 165, 171, 173, 214, 223, 245, 254], "q = (1, 0, 1/2)": [19, 19, 22, 22, 30, 30, 39, 39, 41, 41, 47, 47, 89, 89, 91, 91, 98, 98, 116, 116, 147, 147, 152, 152, 153, 153, 156, 156, 163, 163, 171, 171, 219, 219, 249, 249]}, "dispersion_cm-1": {"(ζ, 0, 0)": {"ζ = 0": [0, 0, 0, 17, 21, 24, 26, 38, 42, 43, 49, 54, 56, 92, 95, 95, 100, 103, 113, 121, 138, 142, 146, 147, 150, 150, 161, 163, 164, 165, 167, 173, 214, 223, 244, 245], "ζ = 1/2*": [12, 21, 22, 24, 28, 30, 31, 34, 37, 48, 48, 54, 55, 88, 90, 100, 101, 102, 113, 118, 139, 143, 146, 149, 150, 151, 160, 160, 162, 165, 170, 173, 214, 223, 244, 249], "ζ = 1": [18, 20, 20, 28, 29, 30, 30, 32, 34, 50, 53, 56, 71, 75, 88, 101, 102, 102, 113, 117, 140, 146, 148, 149, 150, 153, 157, 159, 161, 165, 171, 173, 214, 223, 245, 254]}, "(0, ζ, 0)": {"ζ = 0": [0, 0, 0, 17, 21, 24, 26, 38, 42, 43, 49, 54, 56, 92, 95, 95, 100, 103, 113, 121, 138, 142, 146, 147, 150, 150, 161, 163, 164, 165, 167, 173, 214, 223, 244, 245], "ζ = 1/2*": [17, 19, 24, 24, 25, 31, 35, 37, 39, 45, 52, 54, 62, 82, 89, 100, 102, 103, 116, 118, 138, 147, 147, 149, 150, 153, 158, 158, 162, 166, 168, 175, 219, 222, 245, 251], "ζ = 1": [18, 20, 20, 28, 29, 30, 30, 32, 34, 50, 53, 56, 71, 75, 88, 101, 102, 102, 113, 117, 140, 146, 148, 149, 150, 153, 157, 159, 161, 165, 171, 173, 214, 223, 245, 254]}, "(0, 0, ζ)": {"ζ = 0": [0, 0, 0, 17, 21, 24, 26, 38, 42, 43, 49, 54, 56, 92, 95, 95, 100, 103, 113, 121, 138, 142, 146, 147, 150, 150, 161, 163, 164, 165, 167, 173, 214, 223, 244, 245], "ζ = 1/4*": [11, 13, 17, 19, 21, 21, 34, 40, 43, 45, 48, 50, 55, 93, 96, 97, 97, 101, 114, 120, 141, 143, 147, 149, 152, 155, 160, 160, 162, 164, 167, 176, 216, 222, 244, 245], "ζ = 1/2": [4, 4, 20, 20, 20, 20, 38, 38, 45, 45, 49, 49, 75, 75, 97, 97, 101, 101, 117, 117, 147, 147, 149, 149, 155, 155, 158, 158, 161, 161, 174, 174, 220, 220, 245, 245]}}, "density_of_states": {"bin_width_cm-1": 20, "percent_of_modes": [6, 16, 12, 2, 10, 9, 1, 20, 12, 0, 3, 3, 6]}, "mean_frequency_cm-1": 111, "mean_frequency_by_element_cm-1": {"Ag": 73, "Sn": 131, "Te": 104, "Se": 142}, "debye_temperature_of_the_mean_frequency_K": 212, "widest_gap_cm-1": 38, "branch_groups": [{"branches": 18, "range_cm-1": [0, 104], "kinetic_energy_percent": {"Ag": 52, "Se": 17, "Sn": 16, "Te": 15}}, {"branches": 2, "range_cm-1": [113, 121], "kinetic_energy_percent": {"Te": 60, "Ag": 34}}, {"branches": 12, "range_cm-1": [137, 176], "kinetic_energy_percent": {"Se": 54, "Te": 18, "Ag": 16, "Sn": 12}}, {"branches": 2, "range_cm-1": [214, 223], "kinetic_energy_percent": {"Se": 64, "Sn": 34}}, {"branches": 2, "range_cm-1": [244, 254], "kinetic_energy_percent": {"Se": 54, "Sn": 46}}], "zero_point_energy_meV_per_atom": 20.6, "vibrational_free_energy_meV_per_atom": {"50 K": 18, "100 K": 9, "200 K": -24, "298 K": -68, "600 K": -247, "1000 K": -544}, "vibrational_entropy_J_per_K_mol_atoms": {"50 K": 11.8, "100 K": 23.1, "200 K": 38.2, "298 K": 47.7, "600 K": 64.8, "1000 K": 77.5}, "isochoric_heat_capacity_J_per_K_mol_atoms": {"50 K": 12.8, "100 K": 19.6, "200 K": 23.3, "298 K": 24.2, "600 K": 24.7, "1000 K": 24.9}, "isochoric_specific_heat_at_298_K_J_per_g_K": 0.234, "mean_on_site_force_constant_N_per_m": {"Ag": 49, "Sn": 163, "Te": 101, "Se": 114}, "rms_displacement_along_one_axis_at_298_K_Å": null, "rms_displacement_along_one_axis_at_0_K_Å": null, "rms_displacement_by_axis_at_298_K_Å": null}, "ground_state": {"method": "r²SCAN+rVV10", "program": "dft", "energy_above_hull_meV_per_atom": 61, "magnetic_order": "none"}, "notes_on_the_results": {"notes": ["With so small a gap the electrons are smeared by 0.15 eV, as a metal's are, which can put some of them across it.", "The mode of 4 cm⁻¹ at q = (0, 0, 1/2) is within the calculation's noise of zero, and so might be imaginary.", "The zone's boundary is listed only where a wave doubles the cell. The softest mode there has 64% of its kinetic energy on Ag, 23% on Se and 12% on Te. Ag moves furthest.", "A mode at Γ or on the zone's boundary is too soft, beside the calculation's noise, to be sure of its frequency or that it's real, so the displacements are unsettled and may be far off, and the sums at 50 to 200 K are less sure than the rest."]}, "run_times": {"this_property": ["r²SCAN+rVV10 single point, 119 runs: from 30 s (12 atoms, 6×6×6 k-mesh) to 4.5 min (24 atoms, 240 k-points) on 16 vCPUs (AMD EPYC), summing to 3.5 h.", "phonopy, phonon spectrum and thermal properties from given force constants (12 atoms): 2 s on 4 vCPUs (Intel Xeon).", "phonopy, phonon density of states from given force constants (12 atoms): 1 s on 4 vCPUs (Intel Xeon).", "phonopy, phonon dispersion from given force constants (12 atoms): 1 s on 4 vCPUs (Intel Xeon).", "Together these used 56 vCPU-hours."]}}